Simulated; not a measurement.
{"formula": "SrCaLaBiO6", "space_group": "Pc", "property": "second-order optical susceptibility", "method": {"name": "r²SCAN perturbation theory to third order, for the electrons at low frequency with the ions held", "program": "The DFT code, with our own scripts for the figures over directions", "known_error": "In our tests on 17 crystals with gaps over 1.5 eV in r²SCAN, a main entry was typically 15% from the one measured with infrared light and at worst 3 times it, in NaNO₂, and small entries were far rougher."}, "notes": ["The response has local fields but no excitons, and keeps r²SCAN's own gap, which is about 3.0 eV on its k-mesh, though a mesh can miss the band edges.", "d is half of χ⁽²⁾, in Voigt's notation with x along a, y along b and z normal to both. Symmetry, and Kleinman's at low frequency, gives the entries that aren't listed, and all change sign in the inverted crystal.", "A powder's d is Kurtz and Perry's root mean square over orientations, which ignores phase matching. The largest d is a size, without its sign.", "Miller's ratio is the powder's d over the cube of the mean linear susceptibility.", "Where a cation has a lone pair, as Pb, Bi and Sn can, r²SCAN can greatly overstate the polar distortion, as it did in PbTiO₃ and Sn₂P₂S₆.", "The tests that give the known error had no compound of Bi.", "The values leave out spin–orbit coupling.", "The remaining notes are on the crystal's structure and ground state.", "The gap in r²SCAN is typically 20 to 30% too narrow, by our tests."], "values": {"powder_d_pm_per_V": 1.75, "largest_d_with_pump_and_harmonic_polarised_alike_pm_per_V": 2.62, "light_polarised_for_that_d": "at θ = 59° from z and φ = 76° from x", "d_pm_per_V": {"d32": 2.06, "d31": -1.49, "d12": 1.17, "d11": -1.15, "d13": 0.43, "d33": -0.37}, "refractive_indices_for_light_polarised": {"at θ = 16° from z and φ = 0° from x": 2.02, "along b": 2.045, "at θ = 74° from z and φ = 180° from x": 2.055}, "miller_ratio_pm_per_V": 0.055}, "structure": {"cell": {"a": 5.848, "b": 6.068, "c": 10.244, "beta": 124.91}, "sites": [["Sr", "2a", 0, 0.2026, 0], ["Ca", "2a", 0.2636, 0.2455, 0.7499], ["La", "2a", 0.5267, 0.3075, 0.497], ["Bi", "2a", 0.7635, 0.2472, 0.2504], ["O", "2a", 0.1213, 0.2057, 0.4868], ["O", "2a", 0.4259, 0.301, 0.013], ["O", "2a", 0.5271, 0.0657, 0.3085], ["O", "2a", 0.632, 0.474, 0.8147], ["O", "2a", 0.8737, 0.0463, 0.6877], ["O", "2a", 0.9993, 0.4439, 0.201]], "relaxed_in": "r²SCAN", "starting_structure": "a calculated one from the Materials Project"}, "ground_state": {"method": "r²SCAN", "program": "dft", "energy_above_hull_meV_per_atom": 0, "magnetic_order": "none"}, "run_times": {"this_property": ["r²SCAN DFPT Raman tensors and χ⁽²⁾ with their ground state (20 atoms, 18 k-points, further k-points of its own for the field's response): 4.8 min on 16 vCPUs (Intel Xeon)."]}}